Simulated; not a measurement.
{"film": "amorphous Ga₂O₃", "defect": "one H in an oxygen vacancy", "method": "Plane-wave PAW DFT in VASP 6.6.1, with the potentials In_d, Ga_d_GW, Zn, O and H, at 450 eV, in a periodic amorphous cell of about 72 metal atoms, made self-consistent at the one k-point (¼, ¼, ¼). Each run begins with a rough one in PBEsol, which in a charged cell gives a BRMIX warning, as it starts from neutral atoms. Every run is a single point at a structure that r²SCAN relaxed in our DFT code, in a cell that a learned potential had quenched. A defect's structure is a minimum from a search about one site. It needn't be the lowest there, nor its charge the stable one. The cell has one defect for about 100 O, and a uniform background cancels any charge. Its O are matched to the perfect film's by the least movement, which also names any vacant site, and a distance from the defect is from the nearest of that site and its H. r²SCAN and LAK are meta-GGAs, and HSE06 is a screened hybrid. A quadrupole coupling, as NMR sees it, is C_Q = eQV_zz/h, where V_zz is the largest principal value in size of the electric field gradient at the nucleus, with the atoms at rest and no spin. η is that tensor's asymmetry, from 0 to 1, and near 1 the sign of C_Q means little. Q is 2.85783 for ²H, −25.58 for ¹⁷O, 772 for ¹¹⁵In, 107 for ⁷¹Ga and 122 for ⁶⁷Zn, in mb (Pyykkö, Mol. Phys. 116, 1328, 2018), the last good to 8%. The cores are frozen, so their polarisation is left out. The atoms described are any H, any hydroxyl's O, the nearest metal to any H on metal and, where electrons are trapped, the nearby metal or pair of metals whose spheres gain most s electrons in r²SCAN. Beside an H, those must also match the metals that hold the electrons in our DFT code. If that leaves no O or no metal, the most changed one is added, which is that within 4 Å whose 1s level the defect moves most, up or down. In, Ga and Zn count as bonded to O within 2.65, 2.35 and 2.5 Å, and to H within 2.45, 2.2 and 2.25, and H to O within 1.3.", "film's_making": "The film is modelled by 8 cubic, periodic and stoichiometric cells of 180 atoms, with no surface and no hydrogen of their own. A learned potential cooled each from a melt, at 10 K/ps from 1,900 to 700 K, at no pressure. r²SCAN relaxed the cells to zero pressure, though a cube keeps a shear stress of about 1 GPa, and aged them: it put a vacancy (neutral, and +2) or a proton at each O, or a hydride beside each metal atom, relaxed, undid that and relaxed again, and kept any form that was over 0.04 eV lower with no O–O or metal–metal bond. A wider search can still find lower ones. A sputtered or ALD film isn't made so, and its structure may differ.", "known_errors": "Against PySCF's r²SCAN with all electrons in 11 small molecules, the gradients at In, Ga and Zn were on average 10 to 12% too small with the usual potentials, and 2 to 4% with semicore ones, which free the next s and p shells. With either they were about 4% too small at O, and 3% too large at H. In four cells of amorphous InGaZnO₄, semicore potentials raised In's by 10%, Ga's by 9% and Zn's by 4%. No value here is corrected for that. In five defects' cells with the usual potentials, a cutoff of 600 eV or four k-points moved an element's in r²SCAN by under 1% on average. No larger cell was tried, and no second code has repeated a film.", "lab_check": "Against seven measured couplings of Zn, Ga and O in crystalline oxides and hydroxides, r²SCAN's median miss was 20%, which misses our bar of 15%, LAK's 20% and HSE06's 18%. r²SCAN's were 20 to 26% too small at three Ga, 43% at the one Zn, and up to 17% too large at three O. With semicore potentials, which we tried afterwards, its median miss was 18%. We found none at In or H, or in a film.", "series": "Quadrupole couplings: single H atoms in oxygen vacancies in amorphous Ga₂O₃", "cell": {"name": "cell 2, site 148", "atoms_with_no_defect": "Ga72 O108", "side_Å": 12.88, "film's_density_g/cm³": 5.26}, "charge": "−1", "hydrogen_is": "H on metal", "metals_about_the_vacant_site_in_the_perfect_film": "Ga3", "atoms_within_4_Å_of_the_defect_or_described_below,_by_their_numbers_in_this_cell,_xyz_in_Å": "the vacant site: -2.52 1.40 0.01; H 179: 0.00 0.00 0.00; Ga 35: -3.03 1.48 -1.15; Ga 19: 0.04 1.40 -0.66; Ga 58: -3.09 0.58 1.23; Ga 39: -0.80 -1.73 0.26; O 148: 0.82 -1.99 1.12; O 73: -1.50 1.13 2.23; O 105: -1.45 -1.39 -1.44; O 143: -1.17 1.81 -2.02; O 95: 1.75 0.58 1.84; O 124: 0.18 2.60 0.72; O 150: 1.57 1.44 -1.73; O 145: -4.89 0.04 0.76; O 83: -3.46 3.03 -2.15; O 86: -4.21 0.24 -2.03; Ga 0: 0.30 1.60 2.41; O 131: -2.33 -1.23 1.26; Ga 24: 2.62 -0.96 0.92; Ga 20: 1.96 -0.35 -2.23; O 157: 1.19 -2.17 -1.91; O 138: -1.79 4.46 -0.50; O 109: 3.14 -0.62 -0.82; Ga 43: -1.59 3.77 -2.35; O 77: -3.74 0.64 3.20; Ga 51: -0.63 4.25 0.87; O 93: 0.43 -0.23 -3.50; Ga 14: -0.43 -1.96 -2.92; Ga 55: -5.13 -0.89 -0.86; O 113: -1.37 -3.52 -0.11", "about_this_form": ["A wider search in r²SCAN has since found a lower form at this site and charge.", "Its H is bonded as at charge +1, and metals nearby trap the two further electrons. Except in Ga-rich films with no In, such forms nearly always lie over their site's form at +1 in HSE06, even with the Fermi level at the conduction edge."], "nuclei": [{"nucleus": "²H of atom 179", "is": "an H on metal", "neighbours_(and_how_many_O_each_metal_has)": "Ga at 1.55 Å (3 O), Ga at 1.93 Å (4 O); nearest O at 2.42 and 2.47 Å", "C_Q_MHz": {"r²SCAN": 0.101, "LAK": 0.105, "HSE06": 0.103}, "η": {"r²SCAN": 0.03, "LAK": 0.03, "HSE06": 0.03}}, {"nucleus": "¹⁷O of atom 105", "is": "the most changed O within 4 Å", "neighbours_(and_how_many_O_each_metal_has)": "Ga at 1.84 Å (4 O), Ga at 1.89 Å (5 O), Ga at 2.13 Å (5 O)", "from_the_defect_Å": 2.47, "in_the_perfect_film": "Ga at 1.86 Å (5 O), Ga at 1.86 Å (5 O), Ga at 1.91 Å (5 O)", "moved_from_there_Å": 1.68, "in_the_perfect_film_in_r²SCAN": {"C_Q_MHz": 3.98, "η": 0.45}, "C_Q_MHz": {"r²SCAN": -2.99, "LAK": -2.8, "HSE06": -3.1}, "η": {"r²SCAN": 0.87, "LAK": 0.86, "HSE06": 0.85}}, {"nucleus": "⁷¹Ga of atom 19", "is": "the nearest metal to an H on metal", "neighbours": "O at 1.83, 1.86 and 1.87 Å; H at 1.55 Å; nearest metal Ga at 3.04 Å", "from_the_defect_Å": 1.55, "in_the_perfect_film": "O at 1.83, 1.86, 1.94, 1.99 and 2.02 Å; nearest metal Ga at 2.80 Å", "moved_from_there_Å": 0.62, "in_the_perfect_film_in_r²SCAN": {"C_Q_MHz": -16.5, "η": 0.37}, "C_Q_MHz": {"r²SCAN": 15.1, "LAK": 15.1, "HSE06": 15.4}, "η": {"r²SCAN": 0.88, "LAK": 0.85, "HSE06": 0.86}}, {"nucleus": "⁷¹Ga of atom 35", "is": "a metal with a share of the trapped electrons", "neighbours": "O at 1.89, 1.92 and 2.08 Å; nearest metal Ga at 2.54 Å", "from_the_defect_Å": 1.28, "in_the_perfect_film": "O at 1.79, 1.81, 1.82 and 1.97 Å; nearest metal Ga at 2.83 Å", "moved_from_there_Å": 0.56, "s_electrons_gained_in_r²SCAN": 0.13, "in_the_perfect_film_in_r²SCAN": {"C_Q_MHz": 35.0, "η": 0.18}, "C_Q_MHz": {"r²SCAN": -33.3, "LAK": -34.7, "HSE06": -34.6}, "η": {"r²SCAN": 0.76, "LAK": 0.73, "HSE06": 0.75}}], "other_atoms_within_4_Å": {"columns": "the atom (and its neighbours), its distance from the defect in Å, C_Q in MHz in the perfect film in r²SCAN, the same here in r²SCAN, LAK and HSE06, and η here in r²SCAN", "rows": ["Ga 58 (4 O) 1.57 -11.5 22.3 23.0 23.0 0.37", "Ga 39 (4 O and 1 H, was 5 O) 1.93 -21.3 -20.3 -20.5 -21.4 0.37", "O 148 (Ga3) 2.42 5.79 5.97 5.52 6.18 0.54", "O 73 (Ga3) 2.46 3.36 4.39 4.00 4.59 0.56", "O 143 (Ga4) 2.47 -1.97 -1.80 -1.70 -1.82 0.78", "O 95 (Ga3) 2.61 5.81 6.40 6.01 6.59 0.39", "O 124 (Ga3) 2.70 5.90 5.07 4.74 5.25 0.42", "O 150 (Ga3) 2.74 5.65 6.44 6.13 6.56 0.25", "O 145 (Ga3) 2.83 5.36 5.40 5.06 5.55 0.23", "O 83 (Ga3, was Ga4) 2.87 2.59 4.83 4.58 5.02 0.44", "O 86 (Ga3) 2.90 4.39 5.09 4.65 5.37 0.35", "Ga 0 (5 O) 2.91 12.3 19.8 19.9 20.4 0.41", "O 131 (Ga3) 2.92 5.65 6.54 6.19 6.69 0.19", "Ga 24 (5 O) 2.94 -15.4 -12.6 -12.7 -13.1 0.78", "Ga 20 (5 O) 2.99 20.0 36.0 36.2 36.9 0.38", "O 157 (Ga3) 3.12 4.81 4.69 4.51 4.75 0.66", "O 138 (Ga3) 3.18 5.41 5.13 -4.79 5.26 0.96", "O 109 (Ga3) 3.30 5.96 5.73 5.38 5.90 0.55", "Ga 43 (6 O) 3.47 -11.7 -7.5 -7.6 -7.8 0.59", "O 77 (Ga4, was Ga3) 3.49 3.31 2.61 2.44 2.69 0.64", "Ga 51 (4 O) 3.52 -18.1 -21.1 -21.2 -22.2 0.57", "O 93 (Ga4) 3.53 2.99 2.89 2.83 2.94 0.53", "Ga 14 (5 O, was 4 O) 3.55 24.1 31.5 31.6 32.5 0.29", "Ga 55 (5 O) 3.58 14.8 -11.2 -11.3 -11.6 0.64", "O 113 (Ga3) 3.78 6.47 4.97 4.62 5.13 0.52"]}, "run_times": ["r²SCAN ground state, with core levels and field gradients, in VASP, 2 runs (180 atoms): 542 to 594 s each on 16 vCPUs (AMD EPYC, Intel Xeon).", "LAK ground state, with core levels and field gradients, in VASP (180 atoms): 1,247 s on 16 vCPUs (AMD EPYC).", "HSE06 ground state, with core levels and field gradients, in VASP (180 atoms): 3,094 s on 16 vCPUs (AMD EPYC)."]}